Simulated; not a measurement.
{"formula": "ScMgIr2", "space_group": "P4/mmm", "property": "relaxed structure and formation energy", "method": {"name": "r²SCAN", "program": "our DFT code", "known_error": "On alloys and other crystals with few anions or none in our tests, it missed measured formation enthalpies by 0.05 eV per atom and volumes by 1.5% on average. Its competing phases and elements may have used any of our builds. Put on one zero, their energies agreed within 0.13 meV per atom in nine of ten, but about one magnetic run in fifty ended in another state."}, "notes": ["A learned potential took the relaxation's first steps, and DFT finished it. No distortion of lower symmetry was looked for, except any that an order of spins or orbitals brings, so the crystal may be unstable against one.", "The values with spin–orbit coupling rest on a further run, with no atom moved. All the others leave it out. In our tests on six compounds, our DFT code and VASP differed by 0.01 eV per atom on average in the coupling's effect on the formation energy.", "The hull is built from a list of measured and predicted phases of these elements, in the same method. Most of those were relaxed by a learned potential and then loosely by DFT, which in a few left the potential's cell as it was.", "In our tests the cohesive energies of 22 transition metals missed by 0.4 eV per atom on average, and a compound carries its elements' errors in proportion.", "The states at the Fermi level are averaged over about 0.1 eV.", "The formation energy is relative to hcp Sc (ferromagnetic in r²SCAN, unlike the real metal; the moments lower that metal by about 40 meV per Sc atom), hcp Mg and fcc Ir."], "caution": "Some of these results are doubtful; see the notes after them.", "values": {"formation_energy_eV_per_atom": -0.764, "energy_above_hull_meV_per_atom": 11, "cohesive_energy_eV_per_atom": 5.76, "band_gap_eV": 0.0, "states_at_fermi_level_per_eV_per_atom": 0.32, "unenhanced_sommerfeld_coefficient_mJ_per_K2_per_mol_of_atoms": 0.76, "density_g_per_cm3": 12.06, "volume_Å3_per_atom": 15.62, "magnetic_order": "none", "formation_energy_with_spin_orbit_eV_per_atom": -0.737, "band_gap_with_spin_orbit_eV": 0.0, "states_at_fermi_level_with_spin_orbit_per_eV_per_atom": 0.33, "dimensions_of_bonding": 3, "is_polar": false, "nearest_neighbours_Å": {"Mg–Ir": 2.73, "Sc–Ir": 2.73}, "neighbours": {"Sc": "8 Ir at 2.73 Å, 4 Mg at 3.13 Å and 2 Sc at 3.19 Å", "Mg": "8 Ir at 2.73 Å, 4 Sc at 3.13 Å and 2 Mg at 3.19 Å", "Ir": "4 Sc at 2.73 Å, 4 Mg at 2.73 Å and 6 Ir (4 at 3.13 and 2 at 3.19 Å)"}, "lowest_mixture_of_other_formulas": [{"formula": "Sc3MgIr4", "space_group": "R-3m", "share_of_atoms": 0.667, "formation_energy_eV_per_atom": -0.961, "structure_is_from": "Alexandria"}, {"formula": "MgIr", "space_group": "Cmce", "share_of_atoms": 0.333, "formation_energy_eV_per_atom": -0.401, "structure_is_from": "the Materials Project"}], "energy_above_that_mixture_meV_per_atom": 11}, "structure": {"cell": {"a": 4.422, "c": 3.194}, "sites": [["Sc", "1a", 0, 0, 0], ["Mg", "1c", 0.5, 0.5, 0], ["Ir", "2e", 0, 0.5, 0.5]], "relaxed_in": "r²SCAN", "before_relaxation": {"source": "a calculated one from the Open Quantum Materials Database", "space_group": "P4/mmm", "cell": {"a": 4.443, "c": 3.218}, "sites": [["Sc", "1a", 0, 0, 0], ["Mg", "1c", 0.5, 0.5, 0], ["Ir", "2e", 0, 0.5, 0.5]]}}, "notes_on_the_results": {"notes": ["Another structure of this formula, one from the Materials Project in space group Fm-3m, lies 1 meV per atom below the crystal, which counts as a tie, and has nearly the same volume.", "No lower state came from starting with parallel spins."]}, "run_times": {"relaxation_and_ground_state": ["The learned potential PET-MAD, first guess at the structure, which DFT may not use (4 atoms): 13 s on 4 vCPUs (AMD EPYC).", "Our DFT code, r²SCAN single point, 4 runs (4 atoms): from 6 s (504 k-points, light settings) to 8 s (504 k-points, spin-polarised, light settings) on 4 vCPUs (Intel Xeon), summing to 28 s.", "Our DFT code, r²SCAN relaxation (4 atoms, 588 k-points, 6 steps): 13 s on 4 vCPUs (Intel Xeon).", "Our DFT code, r²SCAN relaxation (4 atoms, 3,328 k-points, 5 steps): 14 s on 16 vCPUs (Intel Xeon).", "Our DFT code, r²SCAN single point with band energies (4 atoms, 686 k-points, bands at 328 k-points): 14 s on 4 vCPUs (Intel Xeon).", "Our DFT code, r²SCAN single point with density of states (4 atoms, 2,662 k-points): 22 s on 4 vCPUs (Intel Xeon).", "Our DFT code, r²SCAN+SOC single point with density of states (4 atoms, 2,662 k-points): 23 s on 16 vCPUs (Intel Xeon).", "Together these used 16 vCPU-minutes."]}}